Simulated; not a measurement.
{"formula": "NbWAl6", "space_group": "P4/mmm", "property": "electric field gradients and quadrupole couplings", "method": {"name": "r²SCAN", "program": "dft", "known_error": "In our tests on 74 crystals, 83 quadrupole couplings of various elements lay typically 10% from the measured ones, and within 25% four times in five, though small ones can be far off."}, "notes": ["The gradients are for atoms at rest. Vzz is the tensor's principal value of largest size. A coupling is the size of eQVzz/h, for the isotope's tabulated quadrupole moment Q (Stone, IAEA, INDC(NDS)-0833, 2021). A site's number counts its element's sites in the structure's order.", "Spin–orbit coupling is left out, which can move the gradients at and beside W. In our tests it moved some heavy elements' by next to nothing, and Bi's in Bi₂Se₃ by over half.", "We haven't compared a gradient at W with measurement, so the known error doesn't cover it."], "caution": "Some of these results are doubtful; see the notes after them.", "values": {"sites": {"Nb": {"Vzz_1e21_V_per_m2": -7.71, "asymmetry": 0.0, "isotope": "93Nb", "quadrupole_coupling_size_MHz": 59.7, "highest_NQR_line_MHz": 9.94}, "W": {"Vzz_1e21_V_per_m2": -26.8, "asymmetry": 0.0}, "Al1": {"Vzz_1e21_V_per_m2": 4.44, "asymmetry": 0.0, "Vzz_axis": "along c", "isotope": "27Al", "quadrupole_coupling_size_MHz": 15.7, "highest_NQR_line_MHz": 4.72}, "Al2": {"Vzz_1e21_V_per_m2": 3.9, "asymmetry": 0.0, "Vzz_axis": "along c", "isotope": "27Al", "quadrupole_coupling_size_MHz": 13.8, "highest_NQR_line_MHz": 4.15}, "Al3": {"Vzz_1e21_V_per_m2": -1.05, "asymmetry": 0.2, "Vzz_axis": "along c", "isotope": "27Al", "quadrupole_coupling_size_MHz": 3.74, "highest_NQR_line_MHz": 1.11}}}, "structure": {"cell": {"a": 3.819, "c": 8.397}, "sites": [["Nb", "1a", 0, 0, 0], ["W", "1d", 0.5, 0.5, 0.5], ["Al", "1b", 0, 0, 0.5], ["Al", "1c", 0.5, 0.5, 0], ["Al", "4i", 0, 0.5, 0.2543]], "relaxed_in": "r²SCAN", "starting_structure": "a guess, made by putting other elements into another crystal's structure, and relaxing or resizing it with learned potentials"}, "ground_state": {"method": "r²SCAN", "program": "dft", "energy_above_hull_meV_per_atom": 33, "magnetic_order": "none"}, "notes_on_the_results": {"notes": ["By Löwdin's projections, Al1's p orbital along the axis of Vzz holds 0.53 electrons, and the two across it 0.77 each on average; Al2's p orbital along the axis of Vzz holds 0.54 electrons, and the two across it 0.73 each on average; Al3's p orbital along the axis of Vzz holds 0.80 electrons, and the two across it 0.71 each on average. These counts move charge from anions to cations, so they compare only between sites with like neighbours, and to about 0.03 electron. In our tests such counts followed large changes of a gradient, but not always those of about 10%.", "At Nb and W, a coarser mesh of k-points may change the gradient by up to a quarter, or by 0.04 × 10²¹ V/m² where it is small."]}, "run_times": {"this_property": ["r²SCAN single point with electric field gradients (8 atoms, 3,150 k-points): 8 s on 16 vCPUs (AMD EPYC).", "r²SCAN single point with electric field gradients (8 atoms, 1,440 k-points): 12 s on 4 vCPUs (AMD EPYC).", "r²SCAN single point (8 atoms, 648 k-points): 10 s on 4 vCPUs (AMD EPYC).", "Together these used 3.6 vCPU-minutes."]}}